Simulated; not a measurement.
{"formula": "Cs2RbUBr8", "space_group": "P2/m", "property": "refractive index and optical absorption", "method": {"name": "r²SCAN+rVV10 by independent particles, moved to HSE06's gap, without excitons, local fields, phonons or spin–orbit coupling", "program": "dft", "known_error": "We have no test on magnets, and in our tests on 54 other crystals with direct gaps over 1.2 eV, it missed the refractive index measured below the gap by 3% on average."}, "notes": ["Spin–orbit coupling, which is left out, splits a partly filled f shell, and may change the gap and this spectrum markedly.", "The onsets share the error of HSE06's gap. We have no test on such magnets, and in our tests on four magnetic dioxides of actinides HSE06 missed the measured gap by 0.3 eV on average.", "Coordinates of k are in the reciprocal axes of the conventional cell.", "The remaining notes are on the crystal's structure and ground state.", "A partly filled 5f shell has several states in r²SCAN, and a calculation can end in one that is up to 0.1 eV per atom above the lowest, with another gap and another ranking of the magnetic orders.", "The ground state's moments on uranium are the spins alone, without the orbital moments that spin–orbit coupling brings. The real moments on uranium, and their order, may be quite different, or they may vanish.", "r²SCAN puts the filled 5f levels of uranium too high and the empty ones too low, so the real gap may be much wider than r²SCAN's, as it was by 1.5 to 2 eV in our tests of three dioxides.", "With spin–orbit coupling a gap in r²SCAN+rVV10 is usually too narrow, so it needn't be nearer the real one than the gap without.", "r²SCAN+rVV10 can choose the wrong magnetic order, or give one to a crystal that really has none."], "caution": "Some of these results are doubtful; see the notes after them.", "values": {"refractive_index_at_long_wavelengths": 1.89, "electronic_permittivity": 3.59, "refractive_index_at_589_nm": 1.62, "refractive_index_at_589_nm_by_polarisation": {"along b": 1.33, "at 32° from c": 1.62, "at 50° from a": 1.9}, "birefringence_at_long_wavelengths": 0.176, "birefringence_at_589_nm": 0.567, "abbe_number": null, "onset_of_direct_absorption_at_1_per_μm_eV": 1.35, "onset_above_band_gap_eV": 0.14, "onset_of_direct_absorption_at_10_per_μm_eV": 1.83, "direct_absorption_at_589_nm_per_μm": 4.1, "efficiency_of_an_ideal_solar_cell_0.5_μm_thick_by_direct_absorption_percent": 24.8}, "structure": {"cell": {"a": 6.11, "b": 10.66, "c": 8.125, "beta": 107.36}, "sites": [["Cs", "2i", 0, 0.233, 0], ["Rb", "1g", 0.5, 0, 0.5], ["U", "1h", 0.5, 0.5, 0.5], ["Br", "2m", 0.1068, 0, 0.7477], ["Br", "2n", 0.072, 0.5, 0.2871], ["Br", "4o", 0.4111, 0.3143, 0.6983]], "relaxed_in": "r²SCAN+rVV10", "starting_structure": "a calculated one from the Alexandria database"}, "ground_state": {"method": "r²SCAN+rVV10", "program": "dft", "energy_above_hull_meV_per_atom": 100, "magnetic_order": "ferromagnetic", "kind_of_order_is_decided_in_this_method": false}, "notes_on_the_results": {"notes": ["Every transition is moved up by 0.78 eV, which makes the least direct gap 1.24 eV, as in HSE06. The band gap in HSE06 is 1.21 eV, and without phonons nothing is absorbed between the two.", "The transition across r²SCAN+rVV10's least direct gap, at the zone-boundary point k = (0, 0.5, 0), is weak: its Kane energy 2|p|²/m is 0.01 eV, as a mean over polarisations. No transition at that point up to 3.0 eV higher has a mean Kane energy of 1 eV.", "Some polarisation reaches 1 per μm at 1.27 eV, and at 1.39 eV all of them do, a spread of 0.13 eV. The first polarisation lies nearly perpendicular to the ab plane and the last nearly perpendicular to the bc plane, 84° apart.", "Up to 8 eV, the mean ε₂, smoothed by 0.1 eV, has peaks of 2.2 at 1.9 eV, 1.5 at 3.4 eV, 2.2 at 5.2 eV and 2.7 at 7.3 eV.", "Light of 589 nm lies above the direct gap, so the index there is the real part of a complex one, which we haven't tested and which can change fast with the wavelength. The mean index rises by 0.1165 from 656 to 486 nm, for an Abbe number of 5.5, which doesn't count, since the crystal absorbs at or near those wavelengths.", "The mean indices, the absorption, its onsets and the efficiency are from n and k averaged over the three principal polarisations, whose permittivities are the eigenvalues of the complex tensor. The electronic permittivity is the mean of those eigenvalues in the static limit, and so needn't be the mean index squared. At 589 nm the three polarisations have indices of 1.33, 1.62 and 1.90, and coefficients 4πk/λ of 9.6, 2.1 and 0.71 per μm. The onsets that are given for single polarisations are for linear ones, which needn't be these. Where the polarisations differ much, a real film or powder can be far from their mean, depending on its grains' size and orientation.", "Sunlight (AM1.5G) offers 39.4 mA/cm² above the band gap of 1.21 eV, of which a film 500 nm thick on a mirror, with no reflection at its front, absorbs 29.6. With only the radiative loss of a perfect absorber with that gap, a film's efficiency would be 24.8%. That is as uncertain as the absorption near the edge.", "The shift exceeds the gap that it corrects, so the strength of the absorption near the edge is uncertain. Where that absorption is strong, the index is uncertain too, even at long wavelengths. In a magnet one shift for all transitions is crude, and those within an ion's own shell, which colour many such crystals, are missing. With uranium, spin–orbit coupling could lower the edge by anything from almost nothing to about 1.2 eV, and no value from this spectrum is corrected for that. If p, d or f levels of uranium form a band edge, spin–orbit coupling mixes them, which can brighten a weak or forbidden transition, though not one that parity forbids, and can shrink the spread between polarisations. r²SCAN+rVV10 misplaces the f levels of uranium, so the transitions from or to them are unreliable.", "The remaining notes are on the crystal's structure and ground state.", "The crystal's relaxation moved far from the starting structure.", "The crystal's strongest bonds, judged by their lengths, formed layers before its relaxation, and now form a three-dimensional network.", "The magnetic order is undecided, since the lowest states are too close to rank with confidence."]}, "run_times": {"this_property": ["HSE06 single point with band energies (12 atoms, 20 k-points, bands at 6 k-points, spin-polarised): 10 min on 16 vCPUs (Intel Xeon).", "HSE06 single point with band energies (12 atoms, 20 k-points, bands at 6 k-points, spin-polarised): 6.2 min on 32 vCPUs (Intel Xeon).", "PBEsol+U single point, 2 runs (12 atoms, 6 k-points, spin-polarised): 38 to 47 s each on 4 vCPUs (Intel Xeon).", "PBEsol+U search for the lowest filling of the orbitals (12 atoms, 6 k-points, spin-polarised, light settings): 2.2 min on 4 vCPUs (Intel Xeon).", "r²SCAN+rVV10 single point with independent-particle optics, 2 runs (12 atoms, 80 k-points, spin-polarised): 56 s (1 k-point for the optics, 30 empty bands) and 10 min (96 empty bands, k·p interpolation between the k-points) on 16 vCPUs (Intel Xeon).", "Together these used 9.2 vCPU-hours."]}}